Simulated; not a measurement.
{"what": "The least recoil energy that knocks RuO off a surface, as in sputtering and in the ion step of plasma atomic layer etching", "surface": "Ru(0001), with a quarter layer of O in hcp hollows (2×2)", "kick": "It's given to the group RuO, led by its Ru, with ligands that it shared with its neighbours, along the outward normal. All its atoms get the same velocity, whereas a real collision usually hits one. Of a recoil of the Ru alone, only 86% would be the motion of the group as a whole, so its threshold could be quite different.", "series": "Other records change the material, its ending, the modifier, its coverage, the kicked atoms or the angle.", "method": "Born–Oppenheimer molecular dynamics in plane-wave PAW DFT, with r²SCAN in VASP, a cutoff of 400 eV and no dipole correction. It has a shifted 2×2 mesh, Gaussian smearing of 0.2 eV, whose free energy it follows, and the PAW files O and Ru.", "search": "The kicked atoms are given one common velocity, and the rest start still, at 0 K. Velocity Verlet moves them on VASP's forces, with no thermostat and a time step that keeps each move under about 0.1 Å. As bonds stretch, the electrons are solved again from spin-polarised starts, and a lower state is taken. A trial near the threshold then goes back to about where that state became the lower. The energy that it still gains is added to the outward motion of the kicked atoms and their ligands. A trial ends once the leading atom has turned back, or has come clear, with whatever it carries, by 2.5 Å more than the covalent radii's sum and at least 4 Å, or by 0.8 Å less once it's over the whole slab and pulled by under 0.2 eV/Å. One that does neither in 1.6 ps or 700 steps, or that nears the slab's next image, counts as not leaving. One that is clear counts as leaving if it has energy to spare. That is its kinetic energy along the normal, less the binding that remains and the numerical drift of the total energy, of which a hot molecule, or one with atoms that weren't kicked, is charged only its rise's share. The binding comes from the slab and the fragment calculated apart, each neutral and as it stands. Kicks are tried until one that takes it off and one that doesn't lie within 6%. That assumes that a stronger kick never does less, which can fail where the atom runs into others or can take them with it. Where that seemed likely, a weaker kick was tried too.", "limits": "This is one site and one direction, and counts only the first flight. What leaves is taken to be neutral, and the electrons stay in their lowest state that was found. Their total spin is free to change, which a real flight may be too quick for, and would then cost more. There are no vibrations, which would spread the threshold, and no spin–orbit coupling, which would lower it for a heavy open-shell atom. It isn't the ion energy at which sputtering begins, since an ion passes on only part of its energy, and that has to be turned outwards.", "check_against_measurements": "Three thresholds in r²SCAN were checked against electron-beam damage. A threshold's largest part is the energy to free an atom, which was checked by 24 elements' cohesive energies, without zero-point or spin–orbit terms. In r²SCAN those are a mean of 0.36 eV (6%) off, and the differences between elements 0.51 eV (25%), of which 94% have the right sign. The three thresholds meet the marks that were set beforehand, but those differences miss theirs, of 20%, so a comparison between elemental solids is rough. Ru's own cohesive energy is 6.36 eV, 5.7% under the measured one (Kittel, 2005). Its bonds to other elements weren't checked.", "slab": "Ru₆₄O₄, over 101 Å². The slab was cut from the bulk crystal, with 4 atomic layers. The lowest 2 are held at the bulk's places. Its lattice is r²SCAN+rVV10's, from our DFT code. Its free atoms were relaxed in r²SCAN in VASP, to a largest force of 0.04 eV/Å.", "threshold_in_r²SCAN": {"eV": 10.7, "between_eV": [10.71, 11.14], "found": "where the spare energy vanishes, by interpolation", "the_Ru_leaves_just_above_it_as": "Ru"}, "the_kicked_atoms": {"about": "In r²SCAN, before the kick. Bonds are judged by distance, up to 1.25 times the covalent radii's sum, but none is counted between a compound's cations, and only one for an H on a non-metal. Bader's charges scatter by about 0.1 e between like atoms.", "kicked_mass_Da": 117.1, "depth_of_the_Ru_under_the_highest_atom_Å": 1.14, "bonds_to_the_rest_Å": {"Ru–Ru": [2.53, 2.53, 2.58, 2.58, 2.7, 2.7, 2.71, 2.86, 2.86, 3.65], "O–Ru": [2.0, 2.0]}, "bonds_within_the_group_Å": {"Ru–O": [2.01]}, "Bader_charges_e": {"the_kicked_Ru": 0.22, "the_whole_group": -0.65, "mean_of_the_atoms_that_hold_it": {"Ru": 0.11}}}, "frozen_removal_energy": {"about": "The energy to take the kicked atoms far away with every atom frozen, theirs and the slab's, as single points on the r²SCAN structure. The slab and the free atoms are each neutral, and each the lowest that a few starting spins led to. The other methods start from r²SCAN's electronic states, and only rVV10 has long-range dispersion. Nothing relaxes, so it's more than a desorption energy.", "eV": {"r²SCAN": 10.13, "r²SCAN+rVV10": 10.64, "PBEsol": 11.46, "RPBE": 8.72}, "the_methods": "agree that it costs energy", "spread_eV": 2.74, "spread_%_of_r²SCAN's": 27.1, "moments_in_r²SCAN_μB": {"free RuO": 4, "the slab that is left": 0.0}}, "trials_in_r²SCAN": [{"kick_eV": 9.104, "outcome": "the Ru turned back", "after_fs": 194, "steps_calculated": 70, "highest_rise_of_the_group's_centre_Å": 2.89, "gained_by_changes_of_spin_state_eV": 0.01, "drift_of_the_total_energy_%_of_the_kick": -0.7}, {"kick_eV": 10.71, "outcome": "Ru comes clear, but would fall back", "kicked_atoms_that_the_Ru_left_behind": ["O"], "after_fs": 247, "steps_calculated": 93, "highest_rise_of_the_group's_centre_Å": 3.96, "kinetic_energy_along_the_normal_eV": 0.16, "binding_that_remains_eV": 0.15, "spare_eV": -0.03, "gained_by_changes_of_spin_state_eV": 0.02, "drift_of_the_total_energy_%_of_the_kick": 0.4}, {"kick_eV": 11.14, "outcome": "Ru leaves", "kicked_atoms_that_the_Ru_left_behind": ["O"], "after_fs": 172, "steps_calculated": 65, "highest_rise_of_the_group's_centre_Å": 3.71, "kinetic_energy_along_the_normal_eV": 0.74, "binding_that_remains_eV": 0.2, "spare_eV": 0.57, "gained_by_changes_of_spin_state_eV": 0.01, "drift_of_the_total_energy_%_of_the_kick": -0.3}, {"kick_eV": 11.75, "outcome": "Ru leaves", "kicked_atoms_that_the_Ru_left_behind": ["O"], "after_fs": 159, "steps_calculated": 66, "highest_rise_of_the_group's_centre_Å": 3.87, "kinetic_energy_along_the_normal_eV": 1.6, "binding_that_remains_eV": 0.22, "spare_eV": 1.36, "drift_of_the_total_energy_%_of_the_kick": 0.2}, {"kick_eV": 14.48, "outcome": "RuO leaves", "after_fs": 131, "steps_calculated": 57, "highest_rise_of_the_group's_centre_Å": 4.31, "kinetic_energy_along_the_normal_eV": 3.65, "binding_that_remains_eV": 0.19, "spare_eV": 3.46, "gained_by_changes_of_spin_state_eV": 0.05, "drift_of_the_total_energy_%_of_the_kick": -0.1}], "the_slowest_flight_that_left": {"about": "In r²SCAN, after the kick of 11.14 eV. The rise, the kinetic energy and the pull are along the normal, for the centre of mass of the kicked atoms with any ligands that hung on them, less any that have broken away. Their moment is that within the PAW spheres, which hold only part of it.", "columns": ["fs", "rise_Å", "kinetic_energy_eV", "the_cell's_potential_energy_eV", "pull_back_eV_per_Å", "moment_μB"], "rows": [[13.69, 0.57, 9.3, 1.73, 4.84, 0.0], [27.26, 1.07, 7.2, 3.32, 3.83, 1.98], [42.07, 1.54, 5.46, 4.58, 3.58, 2.48], [61.58, 2.07, 3.26, 5.88, 4.64, 3.07], [85.58, 2.54, 2.28, 7.75, -2.97, 2.98], [109.58, 3.04, 2.19, 8.16, 3.55, 2.91], [142.58, 3.51, 0.56, 9.58, 3.27, 3.09]], "hardest_pull_eV_per_Å": 4.84, "at_a_rise_of_Å": 0.57, "as_Ru_comes_clear": {"angle_from_the_normal_deg": 27, "kinetic_energy_of_its_sideways_motion_eV": 0.19, "kinetic_energy_of_the_slab_eV": 0.66, "largest_move_of_an_atom_of_the_slab_Å": 0.38}}, "tests_of_the_method": {"The frozen removal energy in r²SCAN on a shifted 3×3 mesh": {"eV": 10.12, "difference_eV": -0.01, "difference_%": -0.1}}, "structure": {"about": "In Å, with atoms counted from 0.", "cell": [[10.788, 0.0, 0.0], [-5.394, 9.343, 0.0], [0.0, 0.0, 21.5]], "symbols": ["Ru", "Ru", "Ru", "Ru", "Ru", "Ru", "Ru", "Ru", "Ru", "Ru", "Ru", "Ru", "Ru", "Ru", "Ru", "Ru", "Ru", "Ru", "Ru", "Ru", "Ru", "Ru", "Ru", "Ru", "Ru", "Ru", "Ru", "Ru", "Ru", "Ru", "Ru", "Ru", "Ru", "Ru", "Ru", "Ru", "Ru", "Ru", "Ru", "Ru", "Ru", "Ru", "Ru", "Ru", "Ru", "Ru", "Ru", "Ru", "Ru", "Ru", "Ru", "Ru", "Ru", "Ru", "Ru", "Ru", "Ru", "Ru", "Ru", "Ru", "Ru", "Ru", "Ru", "Ru", "O", "O", "O", "O"], "positions": [[0.0, 1.557, 2.0], [-1.348, 3.893, 2.0], [-2.697, 6.228, 2.0], [-4.045, 8.564, 2.0], [2.697, 1.557, 2.0], [1.348, 3.893, 2.0], [0.0, 6.228, 2.0], [-1.348, 8.564, 2.0], [5.394, 1.557, 2.0], [4.045, 3.893, 2.0], [2.697, 6.228, 2.0], [1.348, 8.564, 2.0], [8.091, 1.557, 2.0], [6.743, 3.893, 2.0], [5.394, 6.228, 2.0], [4.045, 8.564, 2.0], [1.348, 0.779, 4.126], [0.0, 3.114, 4.126], [-1.348, 5.45, 4.126], [-2.697, 7.786, 4.126], [4.045, 0.779, 4.126], [2.697, 3.114, 4.126], [1.348, 5.45, 4.126], [0.0, 7.786, 4.126], [6.743, 0.779, 4.126], [5.394, 3.114, 4.126], [4.045, 5.45, 4.126], [2.697, 7.786, 4.126], [9.44, 0.779, 4.126], [8.091, 3.114, 4.126], [6.743, 5.45, 4.126], [5.394, 7.786, 4.126], [0.005, 1.555, 6.218], [-1.323, 3.903, 6.282], [-2.692, 6.226, 6.218], [-4.02, 8.574, 6.283], [2.699, 1.53, 6.282], [1.318, 3.908, 6.279], [0.002, 6.202, 6.282], [-1.379, 8.579, 6.279], [5.399, 1.555, 6.218], [4.071, 3.903, 6.282], [2.702, 6.226, 6.218], [1.374, 8.574, 6.282], [8.093, 1.53, 6.282], [6.712, 3.908, 6.279], [5.396, 6.201, 6.282], [4.015, 8.579, 6.279], [1.43, 0.732, 8.375], [-0.006, 3.208, 8.375], [-1.267, 5.403, 8.375], [-2.703, 7.879, 8.375], [3.96, 0.736, 8.374], [2.691, 3.119, 8.278], [1.263, 5.407, 8.374], [-0.006, 7.79, 8.278], [6.824, 0.732, 8.375], [5.388, 3.208, 8.375], [4.127, 5.403, 8.375], [2.691, 7.88, 8.375], [9.354, 0.736, 8.374], [8.085, 3.119, 8.278], [6.657, 5.408, 8.374], [5.388, 7.79, 8.278], [-0.002, 1.558, 9.512], [-2.698, 6.229, 9.512], [5.392, 1.558, 9.512], [2.695, 6.229, 9.512]], "held_atoms": [0, 1, 2, 3, 4, 5, 6, 7, 8, 9, 10, 11, 12, 13, 14, 15, 16, 17, 18, 19, 20, 21, 22, 23, 24, 25, 26, 27, 28, 29, 30, 31], "kicked_atoms": [48, 64], "direction_of_the_kick": [0, 0, 1], "moves_of_over_0.2_Å_by_the_end_of_the_trial_at_11.14_eV": {"Ru 48": [-0.37, 0.22, 4.36], "O 64": [-0.06, 0.04, -0.38]}}, "run_times": ["r²SCAN relaxation in VASP (68 atoms): 1,602 s on 32 vCPUs (AMD EPYC).", "single point in VASP (r²SCAN), 8 runs (66 to 68 atoms): 362 to 1,669 s each on 32 vCPUs (AMD EPYC).", "single points of a free atom or molecule in VASP, in several spin states (r²SCAN), 3 runs (1 to 2 atoms): 207 to 631 s each on 16 vCPUs (AMD EPYC).", "a leg of a r²SCAN trajectory in VASP, 24 runs (68 atoms): 2,882 to 12,152 s each on 32 vCPUs (AMD EPYC, Intel Xeon).", "single points in VASP (r²SCAN, r²SCAN+rVV10, PBEsol, RPBE), 2 runs (66 to 68 atoms): 615 to 988 s each on 32 vCPUs (AMD EPYC).", "single points of a free atom or molecule in VASP, in several spin states (r²SCAN, r²SCAN+rVV10, PBEsol, RPBE) (2 atoms): 280 s on 16 vCPUs (AMD EPYC).", "r²SCAN single point in VASP, with Bader's charges by critic2 (68 atoms): 306 s on 32 vCPUs (AMD EPYC)."]}